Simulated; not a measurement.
{"formula": "Ti5In2Sn", "space_group": "I4/mmm", "property": "surface energy and work function", "of": {"face": "(1 0 1)", "termination": "half a plane of Ti, with half a plane of Sn at 0.49 Å, half a plane of Ti at 0.98 Å and In at 1.51 Å beneath it as cut"}, "method": {"name": "r²SCAN on a slab", "program": "dft"}, "notes": ["The cut isn't flat, but goes round some atoms.", "The cut breaks 16.3 Ti–In (3.03 to 3.06 Å), 16.3 Ti–Ti (2.94 to 2.95 Å), 10.9 Ti–Sn (2.94 to 2.95 Å) and 5.4 In–In (2.95 Å) bonds per nm², for the two new faces together.", "The slab is bare and stoichiometric. A learned potential (PET-OMat) chose its cut and starting positions, from which r²SCAN relaxed it.", "The values leave out spin–orbit coupling."], "caution": "Some of these results are doubtful; see the notes after them.", "values": {"surface_energy_J_per_m2": null, "work_function_eV": null}, "structure": {"cell": {"a": 4.167, "c": 17.163}, "sites": [["Ti", "2a", 0, 0, 0], ["Ti", "8g", 0, 0.5, 0.1207], ["In", "4e", 0, 0, 0.2487], ["Sn", "2b", 0, 0, 0.5]], "relaxed_in": "r²SCAN", "starting_structure": "a calculated one from the Alexandria database", "slab": {"atoms": 48, "thickness_A": 12.1, "surface_cell": {"a": 4.17, "b": 17.66, "gamma": 90.0}}}, "ground_state": {"method": "r²SCAN", "program": "dft", "energy_above_hull_meV_per_atom": 8, "magnetic_order": "antiferromagnetic"}, "notes_on_the_results": {"notes": ["The slab, or the cell that it's set against, may not have kept the crystal's state of spins and orbitals. So its figures are unreliable, and none is given as a value.", "The remaining notes are on the crystal's structure and ground state.", "DFT often gives a metal weak moments that the real one lacks, so this one's may not be real."], "on_the_method": {"known_error": "None applies, since it gives no value."}}, "run_times": {"this_property": ["The learned potential PET-OMat, first guess at the structure, which DFT may not use (16 atoms): 9 s on 4 vCPUs (AMD EPYC).", "The learned potential PET-OMat, screening and relaxations of candidate slabs, 3 runs (at most 96 atoms): from 30 s (1 face) to 5.1 min (13 faces) on 16 vCPUs (AMD EPYC), summing to 7.1 min.", "r²SCAN relaxation in a fixed cell, 3 runs (spin-polarised, cell with vacuum): from 44 s (16 atoms, 81 k-points, 4 steps) to 37 min (48 atoms, 27 k-points, 8 steps) on 16 vCPUs, summing to 43 min.", "r²SCAN relaxation in a fixed cell (96 atoms, 15 k-points, spin-polarised, cell with vacuum, 7 steps): 23 min on 32 vCPUs (Intel Xeon).", "r²SCAN single point, 7 runs (spin-polarised): from 46 s (16 atoms, 676 k-points) to 13 min (16 atoms, 810 k-points) on 16 vCPUs, summing to 34 min.", "r²SCAN single point (96 atoms, 28 k-points, spin-polarised, cell with vacuum): 15 min on 32 vCPUs (Intel Xeon).", "Together these used 43 vCPU-hours.", "These runs were for 4 cuts of its faces together."]}}